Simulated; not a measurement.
{"formula": "Cs2Ti(BO3)2", "space_group": "R-3m", "property": "relaxed structure and formation energy", "method": {"name": "r²SCAN", "program": "dft", "known_error": "On layered and molecular crystals in our tests, it missed measured formation enthalpies by 0.09 eV per atom on average, and without dispersion forces made volumes 4% too large. Its competing phases and elements may have used any of our builds. Put on one zero, their energies agreed within 0.13 meV per atom in nine of ten, but about one magnetic run in fifty ended in another state."}, "notes": ["The hull is built from a list of measured and predicted phases of these elements, in the same method. Most of those were relaxed by a learned potential and then loosely by DFT, which in a few left the potential's cell as it was.", "In our tests the cohesive energies of 22 transition metals missed by 0.4 eV per atom on average, and a compound carries its elements' errors in proportion.", "Our list of phases has no other structure of this formula, so none was compared.", "The gap in r²SCAN is typically 20 to 30% too narrow, by our tests."], "structure": {"cell": {"a": 5.18, "c": 22.191}, "sites": [["Cs", "6c", 0, 0, 0.2199], ["Ti", "3a", 0, 0, 0], ["B", "6c", 0, 0, 0.3817], ["O", "18h", 0.1536, 0.8464, 0.6158]], "relaxed_in": "r²SCAN", "before_relaxation": {"source": "a guess, made by putting other elements into a structure that a learned potential had relaxed, and scaling its cell", "space_group": "R-3m", "cell": {"a": 5.4, "c": 20.427}, "sites": [["Cs", "6c", 0, 0, 0.2141], ["Ti", "3a", 0, 0, 0], ["B", "6c", 0, 0, 0.3958], ["O", "18h", 0.1414, 0.8586, 0.6038]]}}, "values": {"formation_energy_eV_per_atom": -2.642, "energy_above_hull_meV_per_atom": 52, "cohesive_energy_eV_per_atom": 5.87, "band_gap_eV": 2.38, "gap_is_direct": true, "least_direct_gap_eV": 2.38, "density_g_per_cm3": 4.17, "volume_Å3_per_atom": 15.63, "magnetic_order": "none", "dimensions_of_bonding": 2, "is_polar": false, "nearest_neighbours_Å": {"B–O": 1.38, "Ti–O": 1.97, "Cs–O": 2.94}, "neighbours": {"Cs": "6 O at 2.94 Å [3 more O at 3.90 Å]", "Ti": "6 O at 1.97 Å [TiO₆ octahedron]", "B": "3 O at 1.38 Å", "O": "1 B at 1.38 Å, 1 Ti at 1.97 Å (B–O–Ti 143°) and 2 Cs at 2.94 Å"}, "shortest_distances_of_other_pairs_Å": {"Cs–Cs": 3.81, "Cs–Ti": 3.91}, "lowest_mixture_of_other_formulas": [{"formula": "Cs2B4O7", "space_group": "P-1", "share_of_atoms": 0.591, "formation_energy_eV_per_atom": -2.551, "structure_is_by_analogy": true}, {"formula": "Cs2Ti2O5", "space_group": "C2/m", "share_of_atoms": 0.409, "formation_energy_eV_per_atom": -2.9, "structure_is_by_analogy": true}], "energy_above_that_mixture_meV_per_atom": 52}, "notes_on_the_results": {"notes": ["DFT reaches this structure both by itself and after a learned potential has taken the relaxation's first steps. No distortion of lower symmetry was looked for, except any that an order of spins or orbitals brings, so the crystal may be unstable against one.", "Through its 6 O, Ti shares corners with 6 B. Through its 3 O, B shares corners with 3 Ti. That count leaves out Cs.", "The strongest bonds, judged by their lengths, form layers, and the shortest contact between those is Cs–Cs at 3.81 Å.", "The formation energy is relative to bcc Cs, ω-Ti (lower in r²SCAN than its usual form), α-rhombohedral B and O₂ molecules.", "No moments survive from a start with parallel spins.", "The band gap is direct, at Γ."]}, "run_times": {"relaxation_and_ground_state": ["The learned potential PET-MAD, first guess at the structure, which DFT may not use (11 atoms): 15 s on 4 vCPUs (AMD EPYC).", "r²SCAN single point, 3 runs (11 atoms): from 12 s (196 k-points) to 15 s (108 k-points, spin-polarised) on 4 vCPUs (Intel Xeon), summing to 41 s.", "r²SCAN relaxation, 3 runs (11 atoms): from 9 s (49 k-points, 2 steps) to 20 s (108 k-points, 8 steps) on 4 vCPUs (Intel Xeon), summing to 45 s.", "r²SCAN single point with band energies, 2 runs (11 atoms, 49 k-points): 6 s (bands at 4 k-points) and 11 s (bands at 50 k-points) on 4 vCPUs (Intel Xeon).", "Together these used 7.9 vCPU-minutes."]}}